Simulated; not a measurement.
{"formula": "Ag2Al2TeS3", "space_group": "C2", "property": "effective masses", "method": {"name": "r²SCAN without spin–orbit coupling or phonons, as the bare bands' conductivity masses, averaged over each edge's carriers at 300 K", "program": "The DFT code and BoltzTraP2 26.3.1", "known_error": "In our tests against HSE06 with spin–orbit coupling, r²SCAN's mean masses were 8% off for the electrons of 12 semiconductors and 13% off for the holes of nine, which were mostly too light."}, "notes": ["A carrier's mass is the harmonic mean over directions.", "The distance to the next band is the least at one k-point, among the states within 0.1 eV of the edge.", "Spin–orbit coupling on its heavy atoms can change the masses markedly.", "Coordinates of k are in the reciprocal axes of the conventional cell.", "The remaining notes are on the crystal's structure and ground state.", "r²SCAN puts Cu's and Ag's filled d levels too high, so such a compound's gap is typically 0.6 to 1.1 eV too narrow, and can close."], "structure": {"cell": {"a": 12.043, "b": 5.796, "c": 6.028, "beta": 117.45}, "sites": [["Ag", "4c", 0.1412, 0, 0.8708], ["Al", "4c", 0.1313, 0.544, 0.3967], ["Te", "2a", 0, 0.3008, 0], ["S", "2b", 0, 0.7446, 0.5], ["S", "4c", 0.2496, 0.2874, 0.6989]], "relaxed_in": "r²SCAN", "starting_structure": "a calculated one from the Open Quantum Materials Database"}, "values": {"electron_mass_mₑ": 0.24, "electron_masses_by_direction_mₑ": {"at 30° from the normal to the bc plane": 0.22, "at 30° from c": 0.25, "along b": 0.26}, "electron_density_of_states_mass_mₑ": 0.23, "effective_density_of_conduction_states_at_300_K_per_cm3": 2.8e+18, "conduction_bottom_at": "Γ", "distance_to_the_next_conduction_band_eV": 0.95, "hole_mass_mₑ": 2.6, "hole_masses_by_direction_mₑ": {"at 6° from a": 1.9, "at 6° from the normal to the ab plane": 2.7, "along b": 3.8}, "hole_density_of_states_mass_mₑ": 8.6, "effective_density_of_valence_states_at_300_K_per_cm3": 6.3e+20, "valence_top_at": "near k = (0.63, 0, 0.32)", "distance_to_the_next_valence_band_eV": 0.11}, "ground_state": {"method": "r²SCAN", "program": "dft", "energy_above_hull_meV_per_atom": 49, "magnetic_order": "none"}, "run_times": {"this_property": ["r²SCAN single point with band energies, 2 runs (8 atoms, 60 k-points): 5 s (bands at 1 k-point) and 11 s (bands at 86 k-points) on 4 vCPUs (AMD EPYC).", "r²SCAN single point with band energies, 4 runs (8 atoms, 60 k-points): from 9 s to 14 s (both of those: bands at 320 k-points) on 16 vCPUs (AMD EPYC), summing to 47 s.", "BoltzTraP2, band interpolation and Boltzmann transport (8 atoms, 4 bands, 609 irreducible k-points): 7 s on 4 vCPUs (AMD EPYC).", "Together these used 14 vCPU-minutes."]}}